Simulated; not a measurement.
{"formula": "Rb2CuBr2Cl2", "space_group": "Cmce", "property": "effective masses", "method": {"name": "r²SCAN+rVV10 without spin–orbit coupling or phonons, as the bare bands' conductivity masses, averaged over each edge's carriers at 300 K", "program": "The DFT code and BoltzTraP2 26.3.1", "known_error": "We have no test on magnets or on bands as narrow as its electrons', whose masses depend strongly on the functional, and whose real carriers often hop as small polarons."}, "notes": ["A carrier's mass is the harmonic mean over directions.", "The distance to the next band is the least at one k-point, among the states within 0.1 eV of the edge.", "The moments are held in their order, which a real crystal may have lost at 300 K. Another order, even of nearly the same energy, can halve or double a heavy mass.", "Values are capped at 50 mₑ. A heavier mass is only rough, and the interpolation's noise can make it far too light.", "The remaining notes are on the crystal's structure and ground state.", "Without a U, the gap in r²SCAN+rVV10 of a compound with moments on an open d shell can be several times too narrow.", "r²SCAN+rVV10 can choose the wrong magnetic order, or give one to a crystal that really has none."], "caution": "Some of these results are doubtful; see the notes after them.", "structure": {"cell": {"a": 16.258, "b": 7.117, "c": 7.117}, "sites": [["Rb", "8d", 0.3657, 0, 0], ["Cu", "4a", 0, 0, 0], ["Br", "8d", 0.1555, 0, 0], ["Cl", "8f", 0, 0.2244, 0.2244]], "relaxed_in": "r²SCAN+rVV10", "starting_structure": "a measured one from the Crystallography Open Database"}, "values": {"electron_mass_mₑ": 4.9, "electron_masses_by_direction_mₑ": {"along b": 3.3, "along c": 3.3, "along a": "over 50"}, "electron_density_of_states_mass_mₑ": 12, "effective_density_of_conduction_states_at_300_K_per_cm3": 1.1e+21, "distance_to_the_next_conduction_band_of_its_spin_eV": 0.0, "hole_mass_mₑ": 1.3, "hole_masses_by_direction_mₑ": {"along b": 0.85, "along c": 0.86, "along a": "over 50"}, "hole_density_of_states_mass_mₑ": 1.5, "effective_density_of_valence_states_at_300_K_per_cm3": 4.7e+19, "distance_to_the_next_valence_band_of_its_spin_eV": 0.21}, "ground_state": {"method": "r²SCAN+rVV10", "program": "dft", "energy_above_hull_meV_per_atom": 0, "magnetic_order": "antiferromagnetic", "kind_of_order_is_decided_in_this_method": false}, "notes_on_the_results": {"notes": ["Electrons: 3.29 mₑ along b, 3.29 along c and over 970 along a, with a harmonic mean of 4.93. Their density-of-states mass, with all bands and valleys, is 12.4 mₑ. At the edge's own wavevector, the next band of its spin lies 0.19 eV higher. Among the states within 0.1 eV of the edge, that vertical distance falls to zero.", "Holes: 0.85 mₑ along b, 0.86 along c and 200 along a, with a harmonic mean of 1.28. Their density-of-states mass, with all bands and valleys, is 1.53 mₑ. At the edge's own wavevector, the next band of its spin lies 0.29 eV lower. Among the states within 0.1 eV of the edge, that vertical distance falls to about 0.21 eV.", "HSE06 puts a band edge in another valley, so the masses may differ from these.", "The gap of these bands, 0.75 eV, is well under HSE06's, 2.37, but HSE06 can overstate the gaps of such compounds, so either may be the nearer.", "The magnetic cell is twice as large as the crystal's primitive cell. That folds the bands, so the next band can be the same one, brought from another wavevector.", "The remaining notes are on the crystal's structure and ground state.", "The magnetic order is undecided, since the lowest states are too close to rank with confidence.", "The gap depends on the order: in r²SCAN+rVV10 and on the same k-points, another state, with a net moment of 1.0 μB per formula unit, has a gap that is 0.06 eV narrower."]}, "run_times": {"this_property": ["r²SCAN+rVV10 single point with band energies, 7 runs (28 atoms, 60 k-points, spin-polarised): from 32 s (bands at 1 k-point) to 4.7 min (bands at 320 k-points) on 16 vCPUs, summing to 14 min.", "BoltzTraP2, band interpolation and Boltzmann transport (28 atoms, 8 bands, 521 irreducible k-points): 6 s on 4 vCPUs (AMD EPYC).", "Together these used 3.7 vCPU-hours."]}}